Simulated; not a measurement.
{"material": "amorphous Al₃₉Sn₃₂Zn₂₉ oxide", "nominal_atomic_percent": {"Al": 15.51, "O": 60.24, "Sn": 12.72, "Zn": 11.53}, "how_its_cells_were_made": "The learned potential PET-MAD-S 1.6 cooled 6 melts of about 103 atoms (starting temperature 3400 to 4100 K) at 74 to 89 K/ps, with its pressure corrected to DFT's, to 45% of their starting temperature, and then to 300 K in a few ps. VASP, in r²SCAN+rVV10 without spin, then relaxed each glass's atoms and volume at 0 K. Springs kept the hot anions from pairing. So fast a quench leaves more disorder than a real glass has, and the composition may really crystallise or unmix.", "cell": "Number 1 of 6. One cell's values scatter about the glass's.", "atoms_in_the_cell": {"Al": 16, "O": 62, "Sn": 13, "Zn": 12}, "structure": {"method": "A learned potential's quench, last relaxed in r²SCAN+rVV10 by our DFT code.", "cubic_cell_side_angstrom": 10.68, "positions_angstrom": {"Al": [[1.94, 10.62, 0.57], [8.32, 0.48, 5.9], [10.66, 3.59, 3.14], [3.15, 4.14, 1.66], [8.88, 1.54, 8.76], [2.14, 3.75, 5.14], [2.12, 5.08, 9.85], [3.95, 3.37, 7.3], [8.13, 3.91, 5.15], [6.1, 1.95, 4.81], [3.93, 1.66, 10.21], [5.02, 5.6, 8.71], [4.42, 8.21, 8.02], [3.49, 0.25, 3.47], [4.13, 7.76, 3.35], [5.48, 5.62, 1.13]], "O": [[7.43, 5.8, 1.49], [10.07, 6.97, 3.95], [8.5, 9.21, 6.03], [0.55, 4.96, 8.96], [4.18, 9.55, 6.6], [5.06, 7.33, 1.64], [7.77, 2.25, 5.89], [5.02, 4.34, 2.27], [7.86, 5.64, 5.8], [9.83, 7.45, 0.78], [1.6, 6.8, 10.19], [5.29, 0.79, 0.35], [9.62, 4.14, 6.38], [4.9, 2.09, 6.19], [2.23, 0.5, 2.23], [0.25, 0.19, 0.33], [4.52, 9.51, 3.38], [6.5, 0.19, 5.5], [10.48, 2.04, 2.16], [2.72, 7.71, 7.46], [2.22, 0.04, 4.7], [8.23, 3.24, 8.84], [1.73, 3.84, 0.48], [4.11, 1.79, 8.48], [2.66, 4.54, 3.35], [3.56, 5.48, 0.56], [3.88, 2.67, 0.94], [6.94, 1.27, 3.12], [0.36, 8.9, 5.48], [10.63, 2.11, 8.9], [7.64, 8.64, 3.34], [2.78, 7.57, 4.74], [2.09, 2.86, 6.87], [2.21, 1.3, 10.14], [5.45, 9.61, 8.7], [6.43, 3.66, 4.44], [5.54, 4.21, 7.69], [1.23, 5.34, 5.4], [5.26, 6.72, 4.19], [7.17, 2.86, 0.95], [9.01, 3.72, 3.64], [3.03, 9.43, 0.09], [5.39, 6.86, 7.37], [2.59, 7.48, 2.33], [1.32, 10.15, 7.55], [10.23, 7.18, 7.44], [3.68, 4.45, 5.78], [7.5, 9.15, 0.55], [9.51, 0.42, 4.52], [4.43, 7.21, 9.51], [0.33, 5.15, 2.47], [8.52, 5.95, 9.34], [4.52, 1.66, 3.61], [9.6, 3.81, 0.61], [10.37, 9.67, 2.57], [3.34, 4.77, 8.56], [1.02, 2.65, 4.25], [9.29, 0.48, 7.4], [6.88, 1.04, 8.32], [9.89, 8.84, 9.31], [8.54, 0.59, 10.26], [5.96, 5.07, 10.18]], "Sn": [[0.58, 0.67, 3.55], [7.87, 4.42, 10.52], [1.46, 6.36, 3.61], [5.24, 0.41, 7.24], [10.37, 6.8, 9.48], [5.57, 2.32, 1.96], [3.26, 7.54, 0.4], [10.12, 9.25, 7.34], [2.27, 9.12, 6.05], [6.68, 10.51, 10.02], [0.34, 2.44, 0.16], [9.42, 8.89, 4.21], [9.54, 9.48, 0.55]], "Zn": [[6.39, 10.02, 3.7], [6.3, 6.68, 5.74], [7.01, 7.73, 1.76], [10.05, 6.07, 5.82], [2.89, 6.09, 6.52], [4.91, 4.8, 4.23], [6.81, 2.91, 7.53], [8.45, 5.17, 7.63], [9.33, 6.08, 2.14], [8.44, 2.34, 2.34], [0.35, 3.67, 7.56], [1.68, 1.26, 8.08]]}}, "density": {"method": "The volume that VASP's r²SCAN+rVV10 gave after the learned potential's quench.", "known_error": "It was 4% from the measured density (root mean square) in 45 oxide glasses and dense films.", "g_per_cm3": 5.11}, "thermal_conductivity": {"method": "Calculated by the harmonic theory of Allen and Feldman, in r²SCAN+rVV10 without spin, by our plane-wave PAW DFT code. That relaxed the cell's atoms again at its volume, to 0.003 eV/Å, and found its force constants by perturbation theory, at 500 eV and Γ. They were interpolated to 4×4×4 wavevectors, with the long-ranged forces of the Born charges. A mode's diffusivity sums its couplings to the others by the heat flux, and we gave that sum's delta function a Gaussian's standard deviation of 1.2 meV, which is four spacings of the lower half of the modes. The modes have Bose–Einstein statistics, and the structure is frozen at every temperature. Anharmonicity, the long free paths of sound waves, any electrons' heat and a film's interfaces are left out.", "known_error": "It usually reads low, and it failed its check on films. For about 55 bulk oxide glasses at room temperature, it gave a median 0.8 of the measured value, and 0.65 to 1.1 for eight in ten. About a quarter of those were measured as diffusivities, which we multiplied by our own heat capacities. For 19 oxide and nitride films the median was 0.8 too, but that range was 0.5 to 1.6, and it predicted the changes between one laboratory's films no better than assuming none. In–Zn and In–Ga–Zn oxides read 0.45 to 0.75, and no oxide of Hf or Zr could be checked. Other temperatures are nearly unchecked, and the cold values can be much lower still, as Si₃N₄'s was at 100 K.", "at_300_k_w_per_m_k": 0.867, "along_x_y_and_z_at_300_k_w_per_m_k": [0.842, 0.835, 0.925], "by_temperature_w_per_m_k": {"100 K": 0.419, "150 K": 0.587, "200 K": 0.711, "250 K": 0.802, "300 K": 0.867, "400 K": 0.95, "500 K": 0.996, "600 K": 1.02}}, "dielectric_response": {"method": "Perturbation theory in r²SCAN+rVV10 by our DFT code, on a shifted 2×2×2 mesh, with the ions' part from the harmonic modes at Γ. One soft mode can dominate that part in a cell.", "known_error": "These weren't themselves checked against measurements. In 356 oxide cells both constants were a median 2% above those of a method in VASP, whose static constant erred by about 25% against measured oxides. That one was 1.6 to 1.8 times too high for five of nine films with much La or Zr, and only 0.4 to 0.6 of the four highest measured constants, those of Nb₂O₅, SrTa₂O₆, LaLuO₃ and a bismuth borate.", "electronic_dielectric_constant": 3.6, "static_dielectric_constant": 14.0, "mean_born_charges_e": {"Al": 2.86, "O": -1.98, "Sn": 3.97, "Zn": 2.12}}, "run_times": ["r²SCAN+rVV10 relaxation, perturbation theory with a field and Allen–Feldman sums in our DFT code (103 atoms): 593 s on 16 vCPUs (AMD EPYC)."]}